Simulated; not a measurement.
{"formula": "K2NaYI6", "space_group": "R3", "property": "relaxed structure and formation energy", "method": {"name": "r²SCAN+rVV10", "program": "our DFT code"}, "notes": ["A learned potential took the relaxation's first steps, and DFT finished it. No distortion of lower symmetry was looked for, except any that an order of spins or orbitals brings, so the crystal may be unstable against one.", "The values with spin–orbit coupling rest on a further run, with no atom moved. All the others leave it out. In our tests on six compounds, our DFT code and VASP differed by 0.01 eV per atom on average in the coupling's effect on the formation energy.", "The hull is built from a list of measured and predicted phases of these elements, in the same method. Most of those were relaxed by a learned potential and then loosely by DFT, which in a few left the potential's cell as it was.", "In our tests the cohesive energies of 22 transition metals missed by 0.4 eV per atom on average, and a compound carries its elements' errors in proportion.", "A label such as K1 counts that element's sites, in the structure's order.", "The formation energy is relative to bcc K, bcc Na, hcp Y (ferromagnetic in r²SCAN+rVV10, unlike the real metal; the moments lower that metal by about 40 meV per Y atom) and solid I₂.", "The gap of a halide in r²SCAN+rVV10 is typically 25 to 35% too narrow, by our tests.", "With spin–orbit coupling a gap in r²SCAN+rVV10 is usually too narrow, so it needn't be nearer the real one than the gap without."], "values": {"formation_energy_eV_per_atom": -1.605, "energy_above_hull_meV_per_atom": 26, "cohesive_energy_eV_per_atom": 3.21, "band_gap_eV": 3.82, "gap_is_direct": true, "least_direct_gap_eV": 3.82, "density_g_per_cm3": 3.75, "volume_Å3_per_atom": 42.13, "magnetic_order": "none", "formation_energy_with_spin_orbit_eV_per_atom": -1.588, "band_gap_with_spin_orbit_eV": 3.54, "least_direct_gap_with_spin_orbit_eV": 3.54, "dimensions_of_bonding": 3, "is_polar": true, "nearest_neighbours_Å": {"Y–I": 3.02, "Na–I": 3.12, "K–I": 3.46}, "neighbours": {"K1": "6 I (3 at 3.46 and 3 at 3.62 Å)", "K2": "6 I (3 at 3.47 and 3 at 3.65 Å)", "Na": "6 I (3 at 3.12 and 3 at 3.19 Å) [NaI₆ octahedron, angles 87 to 96°]", "Y": "6 I (3 at 3.02 and 3 at 3.03 Å) [YI₆ octahedron]", "I1": "1 Y at 3.02 Å, 1 Na at 3.19 Å and 2 K at 3.47 and 3.62 Å", "I2": "1 Y at 3.03 Å, 1 Na at 3.12 Å and 2 K at 3.46 and 3.65 Å"}, "lowest_mixture_of_other_formulas": [{"formula": "K2YI5", "space_group": "Pnma", "share_of_atoms": 0.8, "formation_energy_eV_per_atom": -1.67, "structure_is_by_analogy": true}, {"formula": "NaI", "space_group": "Fm-3m", "share_of_atoms": 0.2, "formation_energy_eV_per_atom": -1.472, "structure_is_from": "the Materials Project"}], "energy_above_that_mixture_meV_per_atom": 26}, "structure": {"cell": {"a": 8.379, "c": 20.788}, "sites": [["K", "3a", 0, 0, 0], ["K", "3a", 0, 0, 0.4919], ["Na", "3a", 0, 0, 0.2116], ["Y", "3a", 0, 0, 0.7077], ["I", "9b", 0.0061, 0.4069, 0.4552], ["I", "9b", 0.073, 0.7225, 0.2885]], "relaxed_in": "r²SCAN+rVV10", "before_relaxation": {"source": "a calculated one from the Alexandria database", "space_group": "R3", "cell": {"a": 8.512, "c": 21.5}, "sites": [["K", "3a", 0, 0, 0], ["K", "3a", 0, 0, 0.4935], ["Na", "3a", 0, 0, 0.2101], ["Y", "3a", 0, 0, 0.7053], ["I", "9b", 0.0092, 0.4087, 0.4511], ["I", "9b", 0.0761, 0.7226, 0.2877]]}}, "notes_on_the_results": {"notes": ["Through its 6 I, Na shares corners with 6 Y. Through its 6 I, Y shares corners with 6 Na. That count leaves out K.", "Another structure of this formula, one from the Materials Project in space group Fm-3m, lies 60 meV per atom above the crystal.", "No moments survive from a start with parallel spins.", "The band gap is direct, at Γ."], "on_the_method": {"known_error": "On compounds with a large volume per atom in our tests, it missed measured formation enthalpies by 0.06 eV per atom and volumes by 1.7% on average. Its competing phases and elements may have used any of our builds. Put on one zero, their energies agreed within 0.13 meV per atom in nine of ten, but about one magnetic run in fifty ended in another state."}}, "run_times": {"relaxation_and_ground_state": ["The learned potential PET-MAD, first guess at the structure, which DFT may not use (10 atoms): 16 s on 4 vCPUs (AMD EPYC).", "Our DFT code, r²SCAN+rVV10 single point, 2 runs (10 atoms): 10 s (16 k-points) and 32 s (3×3×3 k-mesh, spin-polarised) on 4 vCPUs (Intel Xeon).", "Our DFT code, r²SCAN+rVV10 relaxation, 2 runs (10 atoms): 14 s (3×3×3 k-mesh, 6 steps) and 21 s (98 k-points, 2 steps) on 16 vCPUs (Intel Xeon).", "Our DFT code, r²SCAN+rVV10 single point with band energies, 2 runs (10 atoms, 3×3×3 k-mesh): 7 s (bands at 33 k-points) and 10 s (bands at 43 k-points) on 16 vCPUs.", "Our DFT code, r²SCAN+rVV10+SOC single point with band energies, 2 runs (10 atoms, 16 k-points): 19 s (bands at 8 k-points) and 21 s (with a search for the band edges over many further k-points) on 16 vCPUs (Intel Xeon).", "Together these used 28 vCPU-minutes."]}}